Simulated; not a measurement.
{"formula": "In2O3", "crystal": "In2O3", "space_group": "Ia-3", "property": "how much a point defect lowers the lattice thermal conductivity", "of": {"defect": "H on O's site", "site": "48e (0.0954, 0.1402, 0.6321)", "charge": 1, "unpaired_electrons": 0, "guest's_distance_from_that_site_in_r²SCAN_Å": 0.2, "masses_amu": {"H": 1.0, "O": 16.0}, "1e20_per_cm3_as_percent_of_the_atoms": 0.13}, "series": ["Defects on O's site in In2O3, at a charge of +1, as scatterers of heat", "H on O's site in In2O3, at each charge, as a scatterer of heat", "H on O's site in different crystals, at a charge of +1, as a scatterer of heat"], "method": {"programs": "VASP 6.6.1 for the forces, phono3py 4.13 for three-phonon scattering and the Boltzmann equation, FourPhonon 1.3 for four-phonon scattering, and our own scripts for the sum over the three lowest branches, isotope scattering (by Tamura's formula), relaxations, force constants and T-matrix", "steps": ["The defect's spin and starting structure were taken from a separate search of ours in VASP, among several structures. By that search's energies in r²SCAN, set against HSE06's band edges, this is its stable charge for Fermi levels from 0 to 2.58 eV above the valence-band top, in a gap of 2.61 eV.", "It was relaxed in r²SCAN in supercells of 80 and 160 sites, and from r²SCAN's structure in HSE06 and in PBEsol in 80, each at that method's own lattice constants, in a uniform background charge. Its distances and stretching constants are given for the large supercell in r²SCAN, and for the small one in the other two.", "In each of those, force constants were calculated for the guest and its first neighbours, and for any far-moved or spin-bearing atoms and their neighbours, by moves of ±0.02 Å, with symmetry used for equivalent atoms. In r²SCAN's small supercell that was done for the nearest 16 atoms, out to about the second neighbours, and every method takes the outer ones' part from there. HSE06 and PBEsol take the change from the small supercell to the large one from r²SCAN. Further out, to about 9 Å, the change in the force constants comes from the defect's strain and the pure crystal's third-order constants.", "Each phonon's rate of scattering is the T-matrix's, which holds to all orders for one defect in an endless crystal (after Mingo and others, 2010). It's averaged over the defect's orientations, multiplied by the concentration, and added to the phonon's other rates. A rate that is given for a frequency is a weighted mean over the phonons within about 12% of it, each scaled to it as the fourth power (or within about 20% and as the square, for the pure crystal's). So near a sharp resonance it can be far from the rate at that very frequency. Mass and bonds interfere, so their separate parts don't add up to the whole. A resonance here is a frequency at which one scattering channel's phase shift rises through an odd multiple of π/2, where that channel scatters as strongly as it can. It may be sharp or very broad, and is counted only if the shift goes on by at least 0.1π before it falls back. The shifts are found with the crystal's spectrum smoothed over about 0.2% of its highest frequency, so a resonance that needs a sharper feature of that spectrum, such as a flat band's edge, isn't counted. In 200 tests on coarser grids of frequencies and wavevectors, 96% gave the same result within 3%. In the others the lowest resonance moved by up to 60%, or was found on only one grid.", "The pure crystal was relaxed in each method, at 0 K and with no thermal expansion. HSE06's was relaxed in r²SCAN with the hybrid's change in the forces and stress added, as found in a supercell of 80 atoms.", "Its harmonic force constants come from moving each atom by ±0.02 Å, in r²SCAN in a supercell of 160 atoms. HSE06's and PBEsol's are those, plus the method's own difference from r²SCAN in 80 atoms. Each supercell has one k-point, away from Γ, and a cutoff of 420 eV. The dipoles' long-range part has VASP's Born charges in PBEsol, and the electronic permittivity in r²SCAN from our DFT code. It's multiplied by 1.06 in HSE06 and 0.88 in PBEsol, as fitted to their distant force constants.", "Its third- and fourth-order constants were fitted to the forces in small, randomly shaken supercells, in r²SCAN and in PBEsol. HSE06 has no fit of its own. It takes r²SCAN's, with the third order multiplied by 1.03, the ratio of the two methods' cubic forces in one shaken supercell.", "The conductivity is the lattice's alone, with three-phonon, four-phonon and natural isotope scattering, and is a mean over directions unless one is named. Relaxation times were summed over a mesh of 343 wavevectors, except in the three lowest branches, which our own script summed over 6,000 distinct ones that crowd towards Γ. There the three- and four-phonon rates are interpolated, with the three-phonon ones near Γ calculated on meshes two and four times as fine. For longer waves than were calculated, both are taken to fall as the square of the frequency. What the full solution of the Boltzmann equation adds to the relaxation times' result was taken from a mesh of 125 wavevectors, and the tunnelling between branches was added."], "known_error": "This method missed our pass mark against measurements at 300 K. For 11 impurities that give few free carriers, r²SCAN's added thermal resistivity is typically off by a factor of 1.6, either way, where the mark was 1.5. The worst three are off by 2.5 to 3, and the conductivity itself typically by 22%. Of 21 pairs of their samples that differ clearly, 15 are in the right order. A twelfth impurity gave no result. No oxide is in that check. It's much worse for dopants that give free carriers. For five in Si, 3C-SiC and GaN, the measured added resistivity is typically four times r²SCAN's, and can be far more, probably because the carriers' own scattering is left out. So these values aren't those of a crystal with that many free carriers. The change in the force constants is cut off beyond the nearest atoms, in every method alike. Against r²SCAN's own forces for a frozen sound wave, on ten dopants, that put the bonds' part of the scattering off by about 10% in the middle of the acoustic band, and by a typical factor of 1.5 (2.7 at worst) at the lowest frequencies tested, either way. Against published calculations of 12 defects, r²SCAN's added resistivity is within 40% for nine. For three shallow dopants it's about two to four times smaller than theirs, which we haven't explained."}, "results": {"r²SCAN": {"mean_conductivity_at_300_K_without_free_carriers_W_per_m_K": {"pure": 12.9, "1e17 per cm³": 12.9, "1e18 per cm³": 12.8, "1e19 per cm³": 12.3, "1e20 per cm³": 9.6, "1e21 per cm³": 5.07}, "defects_per_cm3_that_lower_it_by": {"a tenth": 2.5e+19, "half": 4.8e+20}, "with_1e20_defects_per_cm3": {"fall_at_300_K_percent": 25, "added_thermal_resistivity_at_300_K_m_K_per_kW": 26, "conductivity_at_300_K_with_part_of_the_scattering_W_per_m_K": {"the change of mass alone": 12.9, "the change of the bonds alone": 9.28}, "other_conductivities_W_per_m_K": {"at 200 K": {"pure": 22.4, "with_defects": 14.2}, "at 400 K": {"pure": 9.29, "with_defects": 7.49}, "at 600 K": {"pure": 6.12, "with_defects": 5.33}, "with boundaries that limit free paths to 20 nm, at 300 K": {"pure": 3.85, "with_defects": 3.38}, "with boundaries that limit free paths to 100 nm, at 300 K": {"pure": 6.41, "with_defects": 5.03}, "with boundaries that limit free paths to 1000 nm, at 300 K": {"pure": 10.1, "with_defects": 7.39}}, "below_which_half_of_the_heat_is_carried_by_relaxation_times_at_300_K": {"frequency_THz": {"pure": 1.6}, "free_path_nm": {"pure": 140}}, "mean_scattering_rates_of_phonons_at_300_K_per_ns": {"0.5 THz": {"by_the_defects": 0.12, "by_their_mass_alone": 0.00026, "by_their_bonds_alone": 0.12, "in_the_pure_crystal": 4.0}, "1 THz": {"by_the_defects": 2.3, "by_their_mass_alone": 0.0039, "by_their_bonds_alone": 2.8, "in_the_pure_crystal": 14}, "1.5 THz": {"by_the_defects": 22, "by_their_mass_alone": 0.018, "by_their_bonds_alone": 42, "in_the_pure_crystal": 30}, "2 THz": {"by_the_defects": 89, "by_their_mass_alone": 0.055, "by_their_bonds_alone": 77, "in_the_pure_crystal": 52}, "3 THz": {"by_the_defects": 52, "by_their_mass_alone": 0.19, "by_their_bonds_alone": 48, "in_the_pure_crystal": 110}, "4 THz": {"by_the_defects": 49, "by_their_mass_alone": 0.22, "by_their_bonds_alone": 57, "in_the_pure_crystal": 190}}}, "lowest_resonance": {"frequency_THz": 2.0}, "the_guest's_neighbours": [{"to": "1 In", "distance_Å": 2.06, "stretching_constant_eV_per_Å2": 0.8}, {"to": "1 In", "distance_Å": 2.17, "stretching_constant_eV_per_Å2": -0.1}, {"to": "1 In", "distance_Å": 2.46, "stretching_constant_eV_per_Å2": -0.5}, {"to": "1 In", "distance_Å": 2.51, "stretching_constant_eV_per_Å2": -0.9}], "O's_neighbours_in_the_pure_crystal": [{"to": "1 In", "distance_Å": 2.14, "stretching_constant_eV_per_Å2": 6.1}, {"to": "1 In", "distance_Å": 2.19, "stretching_constant_eV_per_Å2": 4.3}, {"to": "1 In", "distance_Å": 2.21, "stretching_constant_eV_per_Å2": 3.6}, {"to": "1 In", "distance_Å": 2.23, "stretching_constant_eV_per_Å2": 3.3}], "principal_stiffnesses_against_moving_that_atom_alone_eV_per_Å2": {"H": [1.4, 2.2, 4.0], "O in the pure crystal": [8.9, 9.8, 16.5]}}, "HSE06": {"mean_conductivity_at_300_K_without_free_carriers_W_per_m_K": {"pure": 12.3, "1e17 per cm³": 12.3, "1e18 per cm³": 12.2, "1e19 per cm³": 11.8, "1e20 per cm³": 9.44, "1e21 per cm³": 5.13}, "defects_per_cm3_that_lower_it_by": {"a tenth": 3e+19, "half": 5.7e+20}, "with_1e20_defects_per_cm3": {"fall_at_300_K_percent": 23, "added_thermal_resistivity_at_300_K_m_K_per_kW": 25, "conductivity_at_300_K_with_part_of_the_scattering_W_per_m_K": {"the change of mass alone": 12.3, "the change of the bonds alone": 9.13}, "other_conductivities_W_per_m_K": {"at 200 K": {"pure": 21.1, "with_defects": 13.9}, "at 400 K": {"pure": 8.93, "with_defects": 7.36}, "at 600 K": {"pure": 5.99, "with_defects": 5.29}, "with boundaries that limit free paths to 20 nm, at 300 K": {"pure": 3.85, "with_defects": 3.4}, "with boundaries that limit free paths to 100 nm, at 300 K": {"pure": 6.29, "with_defects": 5.02}, "with boundaries that limit free paths to 1000 nm, at 300 K": {"pure": 9.77, "with_defects": 7.33}}, "below_which_half_of_the_heat_is_carried_by_relaxation_times_at_300_K": {"frequency_THz": {"pure": 1.6}, "free_path_nm": {"pure": 130}}, "mean_scattering_rates_of_phonons_at_300_K_per_ns": {"0.5 THz": {"by_the_defects": 0.1, "by_their_mass_alone": 0.00024, "by_their_bonds_alone": 0.11, "in_the_pure_crystal": 4.2}, "1 THz": {"by_the_defects": 2.0, "by_their_mass_alone": 0.0036, "by_their_bonds_alone": 2.3, "in_the_pure_crystal": 14}, "1.5 THz": {"by_the_defects": 17, "by_their_mass_alone": 0.017, "by_their_bonds_alone": 29, "in_the_pure_crystal": 32}, "2 THz": {"by_the_defects": 84, "by_their_mass_alone": 0.05, "by_their_bonds_alone": 90, "in_the_pure_crystal": 55}, "3 THz": {"by_the_defects": 55, "by_their_mass_alone": 0.18, "by_their_bonds_alone": 50, "in_the_pure_crystal": 120}, "4 THz": {"by_the_defects": 48, "by_their_mass_alone": 0.21, "by_their_bonds_alone": 56, "in_the_pure_crystal": 210}}}, "lowest_resonance": {"frequency_THz": 2.1}, "the_guest's_neighbours": [{"to": "1 In", "distance_Å": 2.06, "stretching_constant_eV_per_Å2": 0.8}, {"to": "1 In", "distance_Å": 2.18, "stretching_constant_eV_per_Å2": -0.3}, {"to": "1 In", "distance_Å": 2.43, "stretching_constant_eV_per_Å2": -0.5}, {"to": "1 In", "distance_Å": 2.51, "stretching_constant_eV_per_Å2": -0.9}], "O's_neighbours_in_the_pure_crystal": [{"to": "1 In", "distance_Å": 2.13, "stretching_constant_eV_per_Å2": 5.9}, {"to": "1 In", "distance_Å": 2.18, "stretching_constant_eV_per_Å2": 4.2}, {"to": "1 In", "distance_Å": 2.21, "stretching_constant_eV_per_Å2": 3.4}, {"to": "1 In", "distance_Å": 2.22, "stretching_constant_eV_per_Å2": 3.3}], "principal_stiffnesses_against_moving_that_atom_alone_eV_per_Å2": {"H": [1.5, 2.3, 4.3], "O in the pure crystal": [9.1, 10.1, 16.7]}}, "PBEsol": {"mean_conductivity_at_300_K_without_free_carriers_W_per_m_K": {"pure": 12.2, "1e17 per cm³": 12.2, "1e18 per cm³": 12.2, "1e19 per cm³": 11.7, "1e20 per cm³": 9.35, "1e21 per cm³": 5.05}, "defects_per_cm3_that_lower_it_by": {"a tenth": 2.9e+19, "half": 5.6e+20}, "with_1e20_defects_per_cm3": {"fall_at_300_K_percent": 23, "added_thermal_resistivity_at_300_K_m_K_per_kW": 25, "conductivity_at_300_K_with_part_of_the_scattering_W_per_m_K": {"the change of mass alone": 12.2, "the change of the bonds alone": 9.03}, "other_conductivities_W_per_m_K": {"at 200 K": {"pure": 21.1, "with_defects": 13.9}, "at 400 K": {"pure": 8.81, "with_defects": 7.24}, "at 600 K": {"pure": 5.85, "with_defects": 5.15}, "with boundaries that limit free paths to 20 nm, at 300 K": {"pure": 3.67, "with_defects": 3.23}, "with boundaries that limit free paths to 100 nm, at 300 K": {"pure": 6.1, "with_defects": 4.86}, "with boundaries that limit free paths to 1000 nm, at 300 K": {"pure": 9.62, "with_defects": 7.2}}, "below_which_half_of_the_heat_is_carried_by_relaxation_times_at_300_K": {"frequency_THz": {"pure": 1.5}, "free_path_nm": {"pure": 130}}, "mean_scattering_rates_of_phonons_at_300_K_per_ns": {"0.5 THz": {"by_the_defects": 0.11, "by_their_mass_alone": 0.00028, "by_their_bonds_alone": 0.11, "in_the_pure_crystal": 4.2}, "1 THz": {"by_the_defects": 2.2, "by_their_mass_alone": 0.0042, "by_their_bonds_alone": 2.5, "in_the_pure_crystal": 14}, "1.5 THz": {"by_the_defects": 20, "by_their_mass_alone": 0.02, "by_their_bonds_alone": 36, "in_the_pure_crystal": 31}, "2 THz": {"by_the_defects": 82, "by_their_mass_alone": 0.06, "by_their_bonds_alone": 73, "in_the_pure_crystal": 56}, "3 THz": {"by_the_defects": 50, "by_their_mass_alone": 0.19, "by_their_bonds_alone": 47, "in_the_pure_crystal": 120}, "4 THz": {"by_the_defects": 47, "by_their_mass_alone": 0.23, "by_their_bonds_alone": 55, "in_the_pure_crystal": 190}}}, "lowest_resonance": {"frequency_THz": 2.0}, "the_guest's_neighbours": [{"to": "1 In", "distance_Å": 2.05, "stretching_constant_eV_per_Å2": 0.9}, {"to": "1 In", "distance_Å": 2.16, "stretching_constant_eV_per_Å2": 0.0}, {"to": "1 In", "distance_Å": 2.46, "stretching_constant_eV_per_Å2": -0.4}, {"to": "1 In", "distance_Å": 2.51, "stretching_constant_eV_per_Å2": -0.8}], "O's_neighbours_in_the_pure_crystal": [{"to": "1 In", "distance_Å": 2.14, "stretching_constant_eV_per_Å2": 5.8}, {"to": "1 In", "distance_Å": 2.19, "stretching_constant_eV_per_Å2": 4.2}, {"to": "1 In", "distance_Å": 2.21, "stretching_constant_eV_per_Å2": 3.5}, {"to": "1 In", "distance_Å": 2.23, "stretching_constant_eV_per_Å2": 3.3}], "principal_stiffnesses_against_moving_that_atom_alone_eV_per_Å2": {"H": [1.2, 1.9, 3.9], "O in the pure crystal": [8.4, 9.3, 15.6]}}}, "agreement": "At 300 K, 1e20 of these defects per cm³ lower the mean conductivity by 25% in r²SCAN, 23% in HSE06 and 23% in PBEsol. So the methods agree closely on the added resistivity, whose largest value is 1.08 times the smallest. Beside that of the O that it replaces, the guest's mean stiffness is 78% lower in r²SCAN, 78% lower in HSE06 and 79% lower in PBEsol. In every method the change of the bonds alone scatters more than that of mass. The lowest resonance is at 2.0 THz in r²SCAN, 2.1 THz in HSE06 and 2.0 THz in PBEsol.", "structure": {"host": {"cell_in_Å": {"r²SCAN": {"a": 10.176}, "HSE06": {"a": 10.151}, "PBEsol": {"a": 10.17}}, "sites_in_r²SCAN": [["In", "8a", 0.0, 0.0, 0.0], ["In", "24d", 0.2838, 0.0, 0.25], ["O", "48e", 0.0954, 0.1402, 0.6321]], "starting_structure": "a measured one from the Crystallography Open Database"}, "the_guest's_place_in_r²SCAN_as_fractions_of_the_cell": [0.076, 0.142, 0.633], "nearby_atoms_in_r²SCAN_in_Å_from_the_guest_with_x_along_a_and_y_in_the_plane_of_a_and_b": [["H", 0.0, 0.0, 0.0], ["In", -0.79, 1.11, 1.54], ["In", -0.8, -1.48, -1.38], ["In", 1.48, -1.52, 1.24], ["In", 1.87, 0.82, -1.45], ["O", 0.66, -0.11, 2.65], ["O", -1.71, 2.19, -0.02], ["O", 0.6, -0.46, -2.69], ["O", 0.65, -2.72, -0.36], ["O", 2.84, -0.43, 0.04], ["O", -2.1, -0.48, 2.3], ["O", -2.18, -0.1, -2.31], ["O", -2.11, -2.4, 0.08], ["O", 0.65, 2.3, -2.31], ["O", 0.57, 2.66, 2.3]]}, "notes": {"on all the methods": ["These values are for this defect alone, spread at random, with no clusters or precipitates. The higher concentrations may be far more than the crystal can dissolve.", "A charged defect comes with free carriers or with other defects that balance its charge, and their own scattering is left out, as is any heat that carriers conduct. For a shallow dopant, the free carriers can scatter more than the dopant does.", "The charge's pull on the ions is included only within the supercell. In 16 tests in r²SCAN, carrying it on to 11 Å by Coulomb's law typically raised the added resistivity by about 10% (from −4 to +21%), so it's probably a little low here, unless other charges screen that pull. The rates at the lowest frequencies typically rose by half, and at most nearly threefold, while some others fell. In 56 more tests it moved the lowest resonance by over 10% in about a tenth, and at most by a factor of two.", "Spin–orbit coupling is left out.", "In r²SCAN, the added resistivity at 1e20 per cm³ changes by 3.3% without the finest mesh of wavevectors, by relaxation times, and by 6.9% if the second neighbours' own force constants come from the strain alone.", "The pure crystal's own force constants and scattering rates were calculated once beforehand, in 3,267 core-hours, which the runs below leave out.", "VASP prints its BRMIX warning once in a charged cell's first, rough run, since that starts from neutral atoms' density. That one is harmless."], "on r²SCAN": ["The guest is held so loosely that it would move by 0.21 Å (root mean square) along its softest direction at 300 K, against 0.07 Å in the pure crystal. Harmonic force constants describe that poorly, so these values are rough."], "on HSE06": ["The guest is held so loosely that it would move by 0.20 Å (root mean square) along its softest direction at 300 K, against 0.07 Å in the pure crystal. Harmonic force constants describe that poorly, so these values are rough."], "on PBEsol": ["The guest is held so loosely that it would move by 0.21 Å (root mean square) along its softest direction at 300 K, against 0.08 Å in the pure crystal. Harmonic force constants describe that poorly, so these values are rough."]}, "run_times": ["r²SCAN relaxation in VASP (80 atoms): 796 s on 16 vCPUs (AMD EPYC).", "r²SCAN force constants in VASP, 6 runs (80 atoms): 1,143 to 2,672 s each on 16 vCPUs (AMD EPYC, Intel Xeon).", "the change in the force constants, and the supercell's stability, 4 runs: 2 s each on 4 vCPUs (AMD EPYC, Intel Xeon).", "r²SCAN relaxation in VASP (160 atoms): 2,122 s on 32 vCPUs (AMD EPYC).", "r²SCAN force constants in VASP, 5 runs (160 atoms): 2,328 to 2,995 s each on 32 vCPUs (AMD EPYC, Intel Xeon).", "the T-matrix, and the Boltzmann equation in phono3py, 3 runs: 261 to 303 s each on 16 vCPUs (AMD EPYC, Intel Xeon).", "the scattering's phase shifts, for any resonances, 3 runs: 85 to 118 s each on 16 vCPUs (AMD EPYC, Intel Xeon).", "HSE06 relaxation in VASP (80 atoms): 1,038 s on 32 vCPUs (AMD EPYC).", "HSE06 force constants in VASP, 5 runs (80 atoms): 1,880 to 2,355 s each on 32 vCPUs (AMD EPYC, Intel Xeon).", "PBEsol relaxation in VASP (80 atoms): 264 s on 16 vCPUs (AMD EPYC).", "PBEsol force constants in VASP (80 atoms): 1,423 s on 16 vCPUs (Intel Xeon)."]}